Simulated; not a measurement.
{"formula": "Ba2TeS", "space_group": "P6_3/mmc", "property": "spin–orbit splittings at the band edges", "method": {"name": "r²SCAN with spin–orbit coupling", "program": "dft", "known_error": "In our tests on 11 semiconductors with no atom heavier than tellurium, r²SCAN's split-off energies were typically 5% under the measured ones (in Carrier and Wei, arXiv:cond-mat/0403409), while its gaps are usually too narrow, and its spin splittings have had only one test against measurement (Sakano et al., arXiv:1205.3005)."}, "notes": ["The bands, and so the gap, were made self-consistent with spin–orbit coupling, with no atom moved.", "The crystal has an inversion, which with time reversal keeps every level twofold, so no band's spins are split.", "The remaining notes are on the crystal's structure and ground state.", "The gap in r²SCAN+rVV10 is typically 20 to 30% too narrow, by our tests.", "With spin–orbit coupling a gap in r²SCAN+rVV10 is usually too narrow, so it needn't be nearer the real one than the gap without."], "caution": "The crystal's structure or ground state is in some doubt; see the notes after the results.", "structure": {"cell": {"a": 4.691, "c": 15.849}, "sites": [["Ba", "4f", "1/3", "2/3", 0.6123], ["Te", "2c", "1/3", "2/3", 0.25], ["S", "2a", 0, 0, 0]], "relaxed_in": "r²SCAN+rVV10", "starting_structure": "a calculated one from the Alexandria database"}, "values": {"r²SCAN_gap_without_the_coupling_eV": 1.9, "r²SCAN_gap_with_the_coupling_eV": 1.67, "valence_top_at": "Γ", "conduction_bottom_at": "M", "valence_spin_splitting_meV": 0, "valence_spin_splitting_coefficient_α_eV_Å": 0, "conduction_spin_splitting_meV": 0, "conduction_spin_splitting_coefficient_α_eV_Å": 0}, "ground_state": {"method": "r²SCAN+rVV10", "program": "dft", "energy_above_hull_meV_per_atom": 61, "magnetic_order": "none"}, "notes_on_the_results": {"notes": ["Without the coupling, neither edge is a threefold level that lies clear of the other bands, so no split-off energy is given.", "The remaining notes are on the crystal's structure and ground state.", "Another structure of this formula, one from Alexandria in space group R-3m, lies 30 meV per atom below the crystal."]}, "run_times": {"this_property": ["r²SCAN single point, 2 runs (8 atoms): 15 s (50 k-points) and 21 s (192 k-points) on 4 vCPUs (Intel Xeon).", "r²SCAN single point with band energies, 2 runs (8 atoms, 50 k-points): 10 s (bands at 19 k-points) and 21 s (bands at 44 k-points) on 4 vCPUs (Intel Xeon).", "r²SCAN+SOC single point with band energies (8 atoms, 50 k-points, with a search for the band edges over many further k-points): 7 s on 16 vCPUs (AMD EPYC).", "Together these used 6.3 vCPU-minutes."]}}